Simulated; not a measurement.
{"formula": "C14H14CdN4S2", "space_group": "P2_1/c", "property": "Bader charges", "method": {"name": "r²SCAN+rVV10, with Bader's analysis of the density", "program": "our DFT code", "known_error": "In our tests on over 100 crystals, our DFT code's and VASP's mean charges of an element differed by 0.01 e in the median, and by about 0.3 e at most, in perchlorates, where our DFT code's match a calculation with all the electrons."}, "notes": ["Sites are numbered by element in the order of the structure's list, and are given only where an element's atoms differ by 0.05 e or more.", "A Bader charge is not an oxidation state: in a salt it's usually smaller, and in an alloy it also counts how the atoms share the space.", "Our own script averages the atoms' charges, and gives any maximum of the density on a bond between two like atoms of a non-metal or metalloid to those atoms.", "The remaining notes are on the crystal's structure and ground state.", "The gap in r²SCAN+rVV10 is typically 20 to 30% too narrow, by our tests."], "values": {"mean_charges_e": {"Cd": 1.26, "C": 0.21, "N": -1.38, "H": 0.06, "S": 0.17}, "charges_of_unlike_sites_e": {"C1": 0.51, "C2": -0.02, "C3": 0.0, "C4": 0.53, "C5": 0.54, "C6": -0.03, "C7": -0.02, "N1": -1.34, "N2": -1.41, "H1": 0.07, "H2": 0.1, "H3": 0.08, "H4": 0.06, "H5": 0.03, "H6": 0.04, "H7": 0.09}, "mean_basin_volumes_Å3": {"Cd": 15.5, "C": 10.6, "N": 16.6, "H": 6.6, "S": 30.5}}, "structure": {"cell": {"a": 5.779, "b": 17.145, "c": 8.402, "beta": 109.51}, "sites": [["Cd", "2a", 0, 0, 0], ["C", "4e", 0.0913, 0.1249, 0.2981], ["C", "4e", 0.2051, 0.1774, 0.425], ["C", "4e", 0.458, 0.1733, 0.5067], ["C", "4e", 0.4559, 0.0634, 0.328], ["C", "4e", 0.4524, 0.0915, 0.9075], ["C", "4e", 0.4171, 0.6137, 0.0436], ["C", "4e", 0.4105, 0.73, 0.8584], ["N", "4e", 0.2135, 0.0689, 0.2481], ["N", "4e", 0.3368, 0.5778, 0.5348], ["H", "4e", 0.0978, 0.2223, 0.4587], ["H", "4e", 0.1045, 0.6273, 0.2692], ["H", "4e", 0.2205, 0.6065, 0.9841], ["H", "4e", 0.3591, 0.7022, 0.7342], ["H", "4e", 0.2409, 0.7503, 0.376], ["H", "4e", 0.4752, 0.2195, 0.1417], ["H", "4e", 0.4492, 0.5174, 0.2137], ["S", "4e", 0.1617, 0.112, 0.8261]], "relaxed_in": "r²SCAN+rVV10", "starting_structure": "a measured one from the Crystallography Open Database"}, "ground_state": {"method": "r²SCAN+rVV10", "program": "our DFT code", "energy_above_hull_meV_per_atom": 207, "magnetic_order": "none"}, "notes_on_the_results": {"notes": ["The basins leave out 2% of the cell, where the density is under 0.001 electrons per bohr³.", "The remaining notes are on the crystal's structure and ground state.", "Its volume ends 8% smaller than in the measured structure from which it began. The calculation leaves out thermal and zero-point expansion."]}, "run_times": {"this_property": ["Our DFT code, r²SCAN+rVV10 single point with Bader charges (70 atoms, 60 k-points): 39 s on 16 vCPUs (AMD EPYC)."]}}